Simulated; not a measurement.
{"formula": "LiDySe2", "space_group": "R-3m", "property": "refractive index and optical absorption", "method": {"name": "r²SCAN by independent particles, moved to HSE06's gap, without excitons, local fields, phonons or spin–orbit coupling", "program": "our DFT code"}, "notes": ["The 4f electrons of Dy are held in the core, so every transition from or to them is missing, and the real crystal can absorb light below these onsets.", "The onsets share the error of HSE06's gap. In our tests on six semiconductors with 4f electrons in the core, HSE06's gap was narrower than the measured one, mostly an edge of absorption, by 0.35 eV on average and by up to 0.6.", "Coordinates of k are in the reciprocal axes of the conventional cell.", "The remaining notes are on the crystal's structure and ground state.", "Dy is calculated as trivalent, with its 4f electrons held in the core, so their moment and levels are left out. Its PAW file is pslibrary's, regenerated with an added f projector that was set by agreement with VASP.", "The gap in r²SCAN is typically 20 to 30% too narrow, by our tests."], "caution": "Some of these results are doubtful; see the notes after them.", "structure": {"cell": {"a": 4.054, "c": 19.463}, "sites": [["Li", "3a", 0, 0, 0], ["Dy", "3b", 0, 0, 0.5], ["Se", "6c", 0, 0, 0.2504]], "relaxed_in": "r²SCAN", "starting_structure": "a calculated one from the Materials Project"}, "values": {"refractive_index_at_long_wavelengths": 2.46, "electronic_permittivity": 6.04, "refractive_index_at_589_nm": 2.62, "refractive_index_at_589_nm_by_polarisation": {"across c": 2.67, "along c": 2.52}, "birefringence_at_long_wavelengths": 0.106, "birefringence_at_589_nm": 0.144, "abbe_number": null, "onset_of_direct_absorption_at_1_per_μm_eV": 3.59, "onset_above_band_gap_eV": 1.25, "onset_of_direct_absorption_at_10_per_μm_eV": 3.62, "direct_absorption_at_589_nm_per_μm": 0, "efficiency_of_an_ideal_solar_cell_0.5_μm_thick_by_direct_absorption_percent": 0.5}, "ground_state": {"method": "r²SCAN", "program": "our DFT code", "energy_above_hull_meV_per_atom": 0, "magnetic_order_without_4f_moments": "none"}, "notes_on_the_results": {"notes": ["Every transition is moved up by 0.49 eV, which makes the least direct gap 3.59 eV, as in HSE06. The band gap in HSE06 is 2.35 eV, and without phonons nothing is absorbed between the two.", "The transition across r²SCAN's least direct gap, at the zone-boundary point k = (0, 0.5, 1), is allowed: its Kane energy 2|p|²/m is 2.26 eV, as a mean over polarisations (1.1 across c and 4.5 along c). Another strong transition lies only 0.11 eV higher, and isn't counted.", "Up to 11 eV, the mean ε₂, smoothed, has peaks of 12 at 4.1 eV and 11 at 6.4 eV.", "The mean index rises by 0.1422 from 656 to 486 nm, for an Abbe number of 11.4, which doesn't count, since with phonons the crystal would absorb some of that light across its indirect gap.", "Sunlight (AM1.5G) offers 8.3 mA/cm² above the band gap of 2.35 eV, of which a film 500 nm thick on a mirror, with no reflection at its front, absorbs 0.3 by direct transitions. With only the radiative loss of a perfect absorber with that gap, a film's efficiency would be 0.5%. With so indirect a gap a real film also absorbs with a phonon's help, as silicon does, and could be far more efficient.", "The remaining notes are on the crystal's structure and ground state.", "Learned potentials relaxed some other structures of this formula and put them higher, and DFT didn't calculate them, so one may still be lower."], "on_the_method": {"known_error": "We have no test with 4f electrons held in the core, and in our tests on 54 other crystals with direct gaps over 1.2 eV, it missed the refractive index measured below the gap by 3% on average."}}, "run_times": {"this_property": ["Our DFT code, HSE06 single point with band energies (4 atoms, 108 k-points, bands at 4 k-points): 24 s on 16 vCPUs (Intel Xeon).", "Our DFT code, r²SCAN single point with independent-particle optics, 2 runs (4 atoms, 196 k-points): 6 s (1 k-point for the optics, 14 empty bands) and 53 s (23 empty bands) on 4 vCPUs (AMD EPYC).", "Together these used 10 vCPU-minutes."]}}